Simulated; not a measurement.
{"material": "amorphous C₆₅H₃₅ at 1.858 g/cm³", "nominal_atomic_percent": {"C": 65.0, "H": 35.0}, "how_its_cells_were_made": "Learned potentials (NEPs) cooled 6 melts of about 132 atoms (starting temperature 4000 K) at 35 to 140 K/ps, at the stated density. Of several coolings of each, the amorphous one of lowest energy was annealed by the learned potential PET-MAD. The amorphous ones were 6 from NEP89. VASP, in r²SCAN+rVV10 without spin, then relaxed each glass's atoms at 0 K. Springs hindered gas molecules from forming while it was hot. The density is an input. So fast a quench leaves far more dangling bonds than a real film has, and the composition may really crystallise or unmix.", "cell": "Number 4 of 6. One cell's values scatter about the glass's.", "atoms_in_the_cell": {"C": 86, "H": 46}, "structure": {"method": "A learned potential's quench, last relaxed in r²SCAN+rVV10 by our DFT code.", "cubic_cell_side_angstrom": 9.881, "positions_angstrom": {"C": [[0.91, 9.51, 3.01], [7.25, 3.49, 4.16], [2.06, 8.85, 0.42], [5.9, 1.71, 5.29], [4.02, 0.73, 6.34], [8.34, 3.54, 1.95], [5.59, 4.71, 6.45], [4.49, 6.18, 2.68], [2.37, 8.04, 4.51], [7.6, 4.96, 3.86], [7.47, 0.65, 7.67], [4.68, 6.76, 3.93], [9.25, 5.35, 7.17], [2.9, 2.68, 2.58], [9.25, 5.47, 9.72], [3.87, 4.96, 2.35], [8.78, 8.32, 3.05], [9.51, 6.56, 4.68], [9.85, 7.34, 3.47], [3.37, 2.26, 8.24], [5.51, 0.97, 2.86], [7.31, 4.82, 8.28], [1.81, 4.86, 6.9], [7.93, 7.66, 0.54], [5.14, 1.06, 4.2], [2.18, 7.28, 8.27], [1.0, 2.02, 5.82], [8.48, 3.79, 3.44], [3.16, 1.24, 0.55], [3.88, 0.44, 4.81], [2.66, 7.42, 6.83], [8.78, 6.43, 0.66], [9.71, 2.61, 5.26], [8.13, 0.05, 1.51], [2.22, 4.06, 5.83], [7.84, 8.36, 9.0], [5.42, 9.0, 9.23], [4.18, 7.09, 0.43], [3.15, 3.62, 0.41], [8.34, 5.72, 4.92], [2.75, 8.51, 9.02], [8.45, 1.54, 6.99], [8.03, 0.03, 8.99], [4.7, 7.25, 1.7], [6.27, 7.79, 7.2], [8.71, 5.12, 8.44], [1.73, 0.54, 2.34], [8.35, 8.62, 1.63], [6.06, 1.3, 7.86], [4.21, 8.09, 9.24], [2.34, 4.73, 8.22], [2.61, 3.42, 8.91], [2.23, 2.62, 6.11], [5.31, 9.79, 1.88], [6.32, 4.6, 9.36], [1.31, 8.17, 3.38], [3.44, 4.85, 1.0], [3.41, 5.97, 0.15], [4.67, 8.17, 3.78], [0.64, 5.71, 6.68], [4.99, 8.51, 2.37], [0.61, 6.66, 5.66], [8.16, 5.3, 6.23], [3.65, 8.89, 4.45], [8.65, 0.84, 2.66], [3.22, 1.92, 6.89], [5.16, 0.62, 8.95], [5.4, 1.28, 6.5], [9.38, 9.7, 3.48], [6.48, 8.27, 8.43], [6.98, 4.85, 6.94], [2.43, 0.23, 1.11], [3.9, 1.3, 9.15], [1.07, 7.01, 2.5], [7.33, 0.55, 0.37], [3.21, 2.5, 1.2], [9.74, 3.55, 4.18], [2.22, 4.44, 4.35], [1.96, 1.78, 2.98], [2.61, 5.93, 8.85], [8.43, 2.07, 5.73], [3.39, 3.89, 3.35], [1.63, 7.78, 5.8], [0.92, 4.22, 3.71], [5.86, 0.05, 0.45], [7.15, 2.44, 5.04]], "H": [[7.62, 2.76, 1.75], [0.88, 1.01, 6.2], [7.87, 8.1, 3.63], [7.87, 1.32, 3.23], [3.43, 8.19, 6.78], [7.32, 1.65, 0.33], [9.29, 3.26, 1.49], [1.58, 3.01, 9.06], [8.56, 7.88, 8.33], [4.98, 5.57, 6.77], [3.17, 6.52, 6.49], [9.09, 6.3, 1.68], [7.98, 4.43, 1.46], [1.06, 8.67, 6.14], [5.33, 7.86, 6.68], [2.66, 9.36, 8.33], [2.38, 5.52, 4.36], [6.22, 2.34, 8.17], [1.09, 7.34, 8.32], [0.77, 4.7, 2.75], [9.27, 9.83, 4.56], [6.9, 7.35, 0.79], [5.31, 4.6, 8.95], [2.78, 7.06, 4.31], [9.34, 1.76, 7.57], [0.83, 7.16, 1.46], [4.41, 7.49, 8.35], [4.23, 3.58, 3.99], [9.09, 0.29, 9.07], [7.09, 5.49, 3.07], [3.88, 9.74, 6.97], [1.72, 6.17, 2.67], [5.1, 3.83, 6.87], [5.53, 4.64, 5.37], [7.32, 9.71, 6.97], [6.35, 5.37, 0.26], [3.04, 1.06, 4.48], [1.47, 1.89, 3.92], [0.97, 8.86, 0.28], [0.14, 4.83, 0.28], [6.16, 1.77, 2.53], [7.09, 7.35, 6.65], [4.51, 6.28, 4.87], [6.45, 3.64, 9.87], [2.27, 8.05, 1.11], [9.35, 1.61, 2.34]]}}, "density": {"method": "It's an input.", "g_per_cm3": 1.86}, "pressure": {"method": "The static pressure at that density, in r²SCAN+rVV10 by our DFT code.", "known_error": "It was within 1.5 GPa of VASP's in 19 films. It depends on the quench, and isn't a prediction of a deposited film's stress.", "gpa": 3.2}, "thermal_conductivity": {"method": "Calculated by the harmonic theory of Allen and Feldman, in r²SCAN+rVV10 without spin, by our plane-wave PAW DFT code. That relaxed the cell's atoms again at its volume, to 0.003 eV/Å, and found its force constants by perturbation theory, at 500 eV and the k-point (¼, ¼, ¼). They were interpolated to 4×4×4 wavevectors. The long-ranged forces of the Born charges are left out in this cell, where the filled and empty levels at that k-point, which may be a defect's, lie within 0.5 eV, and the levels there are smeared by 0.05 eV. A mode's diffusivity sums its couplings to the others by the heat flux, and we gave that sum's delta function a Gaussian's standard deviation of 2.6 meV, which is four spacings of the lower half of the modes. The modes have Bose–Einstein statistics, and the structure is frozen at every temperature. Anharmonicity, the long free paths of sound waves, any electrons' heat and a film's interfaces are left out.", "known_error": "It failed its check, and can read far too low. For 17 films of silicon nitride, silicon and carbon at room temperature, it gave a median 0.7 of the measured value, and 0.4 to 1.0 for eight in ten. It told them apart no better than one constant does. Hydrogenated silicon came out at a third of the measured value, and a bulk diamond-like carbon at under a tenth. Three carbon films read 0.8 to 1.5 at room temperature, and 0.4 to 0.9 at 100 K.", "cautions": ["Some of these results are doubtful; see the notes after them."], "at_300_k_w_per_m_k": 1.05, "along_x_y_and_z_at_300_k_w_per_m_k": [0.784, 1.12, 1.24], "by_temperature_w_per_m_k": {"100 K": 0.344, "150 K": 0.557, "200 K": 0.747, "250 K": 0.911, "300 K": 1.05, "400 K": 1.25, "500 K": 1.39, "600 K": 1.49}, "notes_on_the_results": {"cautions": ["In this cell, halving or doubling the Gaussian changes the value at 100 K by 14%."]}}, "run_times": ["r²SCAN+rVV10 relaxation, perturbation theory and Allen–Feldman sums in our DFT code (132 atoms): 536 s on 16 vCPUs (AMD EPYC)."]}